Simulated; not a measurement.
{"property": "binding of a point defect to a dislocation", "host": "GaSb", "host_structure": "zinc-blende", "dislocation": "90° Shockley partial", "burgers_vector": "1/6⟨112⟩, 2.50 Å long", "line": "⟨110⟩", "glide_plane": "{111}", "core": "Sb core", "form": "glide set, with the double-period reconstruction", "defect": "Sb in place of Ga", "series": ["Substitutes for Ga, and its vacancy, at the 90° Shockley partial (Sb core; double period) in GaSb, by defect", "Sb in place of Ga at the dislocations of GaSb, by dislocation"], "definition": "The defect's energy in the perfect crystal less that at its best place found at the core, each over the same cell without it, so that a positive value means attraction. The defect is defined by the atoms added and removed, and may take any shape. The main value has the Fermi level at the middle of each method's own gap, and on each side the charge that HSE06 makes stable there, among those found. The cores' own bands keep their filling.", "cell": "A periodic cell of 576 atoms, 17.3 Å long along the line, has two straight dislocations of opposite sign, joined by a ribbon of intrinsic stacking fault. Each lies 21 Å from the nearest other, and the cell was strained to cancel its mean stress, except along the line. The two cores are chemically unlike, and can carry opposite charges, which shifts each one's electrostatic potential. One dislocation takes the defect.", "method": "Plane-wave PAW DFT in our DFT code, at 0 K, with no vibrations or spin–orbit coupling. Every run has a cutoff of 330 eV (the middle of its fade, and below the program's default for many elements), with our DFT code's larger frozen core for Sb, and Gaussian smearing of 0.01 eV. r²SCAN relaxed the structures, at its own lattice. The values in HSE06 and a dielectric-dependent r²SCAN hybrid (6.4% exact exchange, which is 1/ε∞ in r²SCAN) are single points on those. Each supercell's energy follows our DFT code's search for lower electronic states, magnetic ones included. The reference is a perfect supercell of 576 atoms with the same length along the line. Forces are under 0.02 eV/Å, at the k-point (¼, ¼, ¼). Charged cells have Kumagai and Oba's correction, with r²SCAN's static permittivity (a mean of 16.8), and the two cells are aligned by the potential at the atoms farthest from the cores. A charge counts only where our own test finds its carriers bound to the defect, and not spread through the cell or along a core. A carrier that only a hybrid's own relaxation would trap is missed.", "search": "At the core the learned potential PET-MAD made 65 relaxations, from unlike sites and from random leaps. At each charge of the main search another learned potential relaxed 45 starts. DFT relaxed 41 structures: the lowest of those and some sites picked for their strain or bonding, and at other charges its own lowest and some with a bond opened, and some for their likeness to the crystal's best, and some from forms that were found for like defects or in other cells. The perfect crystal was searched likewise, with 13 in DFT.", "known_errors": "This kind of calculation missed its small check against measurements. In Si, r²SCAN binds neutral O 44% and neutral B 90% more strongly than measured, and neutral Au 53% more weakly, though measurements average over sites. A weaker check of sites, mostly against images of nitride alloys, passed with 9 of 10: in eight cases in GaN, AlN and diamond (four from one experiment) r²SCAN puts the solute on the observed side of the core, as its size alone would, and in GaN it picks the dislocation that gathers more Al, but not the one that gathers more Mg. Binding energies in other hosts, and the charge levels, are unchecked. In 15 repeats, a cell with 1.8 times the atoms changed r²SCAN's binding by 0.025 eV (3%) on average, and by up to 0.08 eV (20%) for a charged dopant in GaAs. In 5, a longer line changed it by 0.016 eV (1%) on average. In 29 random cases, two searches from different seeds, one twice as wide and neither with exchanges of atoms, gave main values within 0.05 eV in 25. For a vacancy and an interstitial in SiC they differed by 0.6 and 0.7 eV (19 and 66%). In 6 cases the energy at some charge differed by over 0.1 eV, so the other charges and the levels are less sure. On 67 bindings in 14 semiconductors, r²SCAN in VASP differed by 0.024 eV (2%) on average, and at most by 0.18 eV (43%), for Cu in InP. That leaves out five in which VASP ended in another spin state, and those in which it gave no value. In 58 tests of r²SCAN, PBEsol and RPBE on small cells, these settings gave forces within 0.5% of those at 600 eV with the default cores.", "doubts": ["A charged defect's binding here includes the electrostatic potential of a charged line, which depends on the distance to the other core, and in a real crystal on its screening.", "Some of these results are doubtful; see the notes after them."], "charge": {"at_the_core": -2, "in_the_perfect_crystal": 2}, "binding_energy_eV": {"r²SCAN": 1.54, "HSE06": 1.51, "dielectric-dependent r²SCAN hybrid": 1.59}, "agreement": "All find attraction. They span 0.08 eV, or 5% of their mean size.", "by_charge": {"+2": {"r²SCAN at the core": "4 Sb at 2.80–2.84 Å, 0.0 μB, and metastable, as freeing carriers to a band gains 0.89 eV", "r²SCAN in the perfect crystal": "4 Sb at 2.85 Å, 0.0 μB"}, "+1": {"r²SCAN at the core": "4 Sb at 2.82–2.84 Å, 1.0 μB, and metastable, as freeing carriers to a band gains 1.03 eV", "r²SCAN in the perfect crystal": "4 Sb at 2.90–2.91 Å, 1.0 μB"}, "0": {"r²SCAN at the core": "4 Sb at 2.81–3.01 Å, 0.0 μB, and metastable, as freeing carriers to a band gains 0.27 eV", "r²SCAN in the perfect crystal": "4 Sb at 2.93–2.95 Å, 0.0 μB, and metastable, as freeing carriers to a band gains 0.08 eV"}, "−1": {"r²SCAN at the core": "4 Sb at 2.82–3.03 Å, 1.0 μB, and metastable, as freeing carriers to a band gains 0.18 eV", "r²SCAN in the perfect crystal": "not calculated"}, "−2": {"r²SCAN at the core": "5 Sb at 2.87–3.47 Å, 0.0 μB", "r²SCAN in the perfect crystal": "leaves electrons in a band"}, "−3": {"r²SCAN at the core": "4 Sb at 2.84–3.04 Å, 1.0 μB, but not stable while the clean core is neutral, so the core itself may hold these carriers", "r²SCAN in the perfect crystal": "not calculated"}}, "charge_levels": {"about": "Transitions between the charges that count, in eV above the perfect crystal's valence edge, so with no shallow, hydrogen-like ones. HSE06 has only the charges that r²SCAN makes stable, or nearly so, in or near its gap, at the core or in the crystal. The core's are given only within the window in which the clean core stays neutral, as judged by the clean array's bands and by opening a bond to trap two carriers. Here it's narrowed by a deeper trap, which separate runs found by relaxing a guest's charged form without the guest.", "r²SCAN": {"crystal's_gap": 0.42, "in_the_perfect_crystal": {"+2/+1": 0.17}, "window": [0.07, 0.2], "at_the_core": "none found", "binding_eV_with_the_Fermi_level_at_the_window's_ends": [0.98, 1.47]}, "HSE06": {"crystal's_gap": 0.78, "in_the_perfect_crystal": {"+2/+1": 0.39, "+1/0": 0.7}, "window": [0.1, 0.42], "at_the_core": "none found", "binding_eV_with_the_Fermi_level_at_the_window's_ends": [0.36, 1.61]}}, "by_place": {"about": "r²SCAN's binding at each unlike place that it relaxed, with the charge 0 there and in the perfect crystal. It leaves out 4 where the defect didn't hold that charge or the other dislocation changed, which may be lower.", "columns": ["x from the core's middle (Å)", "y", "the clean site's volume (% over the crystal's)", "nearest atoms", "binding (eV)"], "rows": [[4.8, 0.2, 5.1, "4 Sb at 2.81–3.01 Å", 1.09], [-4.2, 0.2, 5.0, "4 Sb at 2.82–3.02 Å", 1.06], [2.8, 3.7, 6.3, "4 Sb at 2.88–3.16 Å", 0.75], [-1.2, 3.8, 4.7, "4 Sb at 2.87–3.03 Å", 0.74], [1.4, 0.5, 2.3, "4 Sb at 2.88–2.99 Å", 0.71], [-2.2, -6.9, -3.6, "4 Sb at 2.83–2.88 Å", 0.13]]}, "structures_in_r²SCAN": {"about": "Of the main states. Atoms are given in Å from the guest, with z along the line, and at the core y normal to {111}. The crystal's nearest neighbours are 2.66 Å apart. A Löwdin charge depends on its basis, and suits only a comparison of the two places.", "clean_core": {"period_ang": 8.67, "in_8.67_ang_of_line": {"rings_of_3_4_5_or_7_atoms": {"5": 4, "7": 8}, "atoms_without_their_four_usual_neighbours": {"Sb bonded to 3 Ga and 1 Sb": 4}}, "shortest_and_longest_bonds_ang": {"Ga–Sb": [2.6, 2.78], "Sb–Sb": [2.91, 2.91]}, "least_and_greatest_bond_angle_deg": [95, 134]}, "at_the_core": {"ang_from_the_core's_middle": 0.7, "side": "level with its middle", "clean_site's_Voronoi_volume_percent_over_the_crystal's": 2.0, "clean_site's_neighbours": {"Sb": 4}, "electron's_potential_energy_at_the_clean_site_over_the_far_atoms'_eV": -0.34, "nearest_atoms": "5 Sb at 2.87–3.47 Å", "ang_off_its_site": 1.34, "host_atoms_that_moved_over_0.3_bonds": 4, "Lowdin_charge_e": 0.19, "moment_added_to_the_cell_muB": 0.0, "charge_correction_eV": 0.16, "atoms": ["Sb 0.00 0.00 0.00", "Sb 0.35 -0.86 -2.72", "Sb -0.32 2.90 -0.06", "Sb 2.93 -0.62 -0.01", "Sb -1.13 -0.72 2.80", "Sb -3.41 -0.64 -0.07", "Ga -0.55 -3.30 2.30", "Ga -0.30 -3.40 -2.25", "Sb 0.72 -4.15 0.08", "Ga 2.25 3.79 -0.05", "Ga -1.68 3.60 2.19", "Ga 3.18 -3.28 0.00", "Ga -1.26 0.32 -4.40", "Ga 0.48 0.27 4.58", "Ga 4.13 0.35 2.11", "Ga 4.13 0.32 -2.16", "Ga -1.83 3.76 -2.18"]}, "in_the_perfect_crystal": {"nearest_atoms": "4 Sb at 2.85 Å", "ang_off_its_site": 0.0, "host_atoms_that_moved_over_0.3_bonds": 0, "Lowdin_charge_e": 0.24, "moment_added_to_the_cell_muB": 0.0, "charge_correction_eV": 0.16, "atoms": ["Sb 0.00 0.00 0.00", "Sb 0.00 2.85 0.00", "Sb 1.35 -0.95 2.33", "Sb 1.35 -0.95 -2.32", "Sb -2.69 -0.95 0.00", "Ga -0.04 0.03 -4.40", "Ga -0.04 0.03 4.40", "Ga -1.30 3.57 -2.24", "Ga -3.80 0.03 -2.24", "Ga -1.30 3.57 2.24", "Ga -3.80 0.03 2.24", "Ga 1.25 -3.63 -2.17", "Ga 1.25 -3.63 2.17", "Ga 3.84 0.03 2.17", "Ga 3.84 0.03 -2.17", "Ga -2.50 -3.63 0.00", "Ga 2.59 3.57 0.00"]}}, "notes_on_the_results": {"doubts": ["Atoms over two bonds from the defect moved by up to 1.4 Å, so the core has shifted or been rebuilt, and the value holds for one defect in each 17 Å of line.", "In r²SCAN the clean cell would itself take up charge at that Fermi level, so the neutral line isn't the true reference there.", "Our DFT code warned of gap_may_close in HSE06 and the dielectric-dependent r²SCAN hybrid."]}, "run_times": ["r²SCAN relaxation of the host alone in the dipole's cell, with a search for lower electronic states, in our DFT code (576 atoms): 64 s on one H100.", "a search of a defect's sites and shapes, with the learned potential PET-MAD, 2 runs (576 atoms): 138 to 265 s each on 16 vCPUs (AMD EPYC, Intel Xeon).", "r²SCAN relaxation of the defect in the dipole's cell, with a search for lower electronic states, in our DFT code, 41 runs (576 atoms): 63 to 579 s each on one H100.", "relaxations with a learned potential, and not DFT, 10 runs (576 atoms): 5 to 10 s each on one shared H100.", "r²SCAN relaxation of the host after the guest has left, in the dipole's cell, with a search for lower electronic states, in our DFT code, 6 runs (576 atoms): 70 to 107 s each on one H100.", "HSE06 single point of the defect in the dipole's cell, with a search for lower electronic states, in our DFT code, 4 runs (576 atoms): 143 to 159 s each on one H100.", "HSE06 single point of the host alone in the dipole's cell, with a search for lower electronic states, in our DFT code (576 atoms): 132 s on one H100.", "r²SCAN relaxation of carriers that the clean core traps, in the dipole's cell, with a search for lower electronic states, in our DFT code, 2 runs (576 atoms): 67 to 74 s each on one H100.", "HSE06 single point of carriers that the clean core traps, in the dipole's cell, with a search for lower electronic states, in our DFT code (576 atoms): 142 s on one H100.", "dielectric-dependent r²SCAN hybrid single point of the defect in the dipole's cell, with a search for lower electronic states, in our DFT code (576 atoms): 175 s on one H100.", "dielectric-dependent r²SCAN hybrid single point of the host alone in the dipole's cell, with a search for lower electronic states, in our DFT code (576 atoms): 180 s on one H100.", "r²SCAN relaxation of the host alone in the perfect supercell, with a search for lower electronic states, in our DFT code (576 atoms): 57 s on one H100.", "r²SCAN relaxation of the defect in the perfect supercell, with a search for lower electronic states, in our DFT code, 13 runs (576 atoms): 61 to 142 s each on one H100.", "HSE06 single point of the defect in the perfect supercell, with a search for lower electronic states, in our DFT code, 3 runs (576 atoms): 138 to 165 s each on one H100.", "HSE06 single point of the host alone in the perfect supercell, with a search for lower electronic states, in our DFT code (576 atoms): 136 s on one H100.", "dielectric-dependent r²SCAN hybrid single point of the defect in the perfect supercell, with a search for lower electronic states, in our DFT code (576 atoms): 179 s on one H100.", "dielectric-dependent r²SCAN hybrid single point of the host alone in the perfect supercell, with a search for lower electronic states, in our DFT code (576 atoms): 161 s on one H100."]}